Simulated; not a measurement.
{"formula": "YP5O14", "space_group": "P1", "property": "refractive index and optical absorption", "method": {"name": "r²SCAN by independent particles, moved to HSE06's gap, without excitons, local fields, phonons or spin–orbit coupling", "program": "dft", "known_error": "In our tests on 54 crystals with direct gaps over 1.2 eV, it missed the refractive index measured below the gap by 3% on average, while Abbe numbers were about a quarter too high, and absorption near the edge was often only half the measured."}, "notes": ["The onsets share the error of HSE06's gap. In our tests on 19 crystals other than halides to which it gave over 6 eV, HSE06 missed the measured gap, mostly an edge of absorption, by 0.65 eV on average, and was usually too narrow.", "The remaining notes are on the crystal's structure and ground state.", "The gap in r²SCAN is typically 20 to 30% too narrow, by our tests."], "values": {"refractive_index_at_long_wavelengths": 1.6, "electronic_permittivity": 2.56, "refractive_index_at_589_nm": 1.61, "refractive_index_at_589_nm_by_polarisation": {"at 51° from c": 1.6, "at 42° from c": 1.61, "at 30° from a": 1.62}, "birefringence_at_long_wavelengths": 0.018, "birefringence_at_589_nm": 0.019, "abbe_number": 79, "onset_of_direct_absorption_at_1_per_μm_eV": 8.07, "onset_above_band_gap_eV": 0.62, "onset_of_direct_absorption_at_10_per_μm_eV": 8.69, "direct_absorption_at_589_nm_per_μm": 0, "efficiency_of_an_ideal_solar_cell_0.5_μm_thick_by_direct_absorption_percent": 0.0}, "structure": {"cell": {"a": 7.094, "b": 8.67, "c": 9.047, "alpha": 82.43, "beta": 77.19, "gamma": 70.15}, "sites": [["Y", "1a", 0.0077, -0.0067, 0.0041], ["Y", "1a", 0.472, 0.5022, 0.4726], ["P", "1a", 0.2764, 0.392, 0.1678], ["P", "1a", 0.3221, 0.9456, 0.4457], ["P", "1a", 0.369, 0.1179, 0.6888], ["P", "1a", 0.3769, 0.591, 0.8748], ["P", "1a", 0.4525, 0.0289, 0.1324], ["P", "1a", 0.8053, 0.9414, 0.6859], ["P", "1a", 0.8058, 0.4564, 0.9152], ["P", "1a", 0.8655, 0.6125, 0.1636], ["P", "1a", 0.8993, 0.1211, 0.4], ["P", "1a", 0.8991, 0.5952, 0.6044], ["O", "1a", 0.0427, 0.4649, 0.2312], ["O", "1a", 0.107, 0.5672, 0.5159], ["O", "1a", 0.1195, 0.0938, 0.4407], ["O", "1a", 0.2051, 0.1287, 0.8238], ["O", "1a", 0.2346, 0.7583, 0.8982], ["O", "1a", 0.2917, 0.2128, 0.1483], ["O", "1a", 0.3023, 0.7826, 0.4481], ["O", "1a", 0.3326, 0.9347, 0.0943], ["O", "1a", 0.312, 0.4599, 0.9998], ["O", "1a", 0.3822, 0.2591, 0.5821], ["O", "1a", 0.3909, 0.9653, 0.5913], ["O", "1a", 0.4087, 0.4117, 0.2623], ["O", "1a", 0.4159, 0.5174, 0.7282], ["O", "1a", 0.481, 0.9865, 0.3097], ["O", "1a", 0.5781, 0.0328, 0.7524], ["O", "1a", 0.5854, 0.5842, 0.9207], ["O", "1a", 0.6515, 0.0335, 0.0439], ["O", "1a", 0.6674, 0.5996, 0.2469], ["O", "1a", 0.7239, 0.6089, 0.5352], ["O", "1a", 0.7683, 0.2835, 0.4539], ["O", "1a", 0.8322, 0.7552, 0.7069], ["O", "1a", 0.8338, 0.9765, 0.5086], ["O", "1a", 0.8166, 0.2908, 0.981], ["O", "1a", 0.9247, 0.7625, 0.1457], ["O", "1a", 0.906, 0.5526, 0.9916], ["O", "1a", 0.9222, 0.0799, 0.2431], ["O", "1a", 0.9145, 0.457, 0.7452], ["O", "1a", 0.9401, 0.9889, 0.7594]], "relaxed_in": "r²SCAN", "starting_structure": "a guess, made by putting other elements into another crystal's structure, and relaxing or resizing it with learned potentials"}, "ground_state": {"method": "r²SCAN", "program": "dft", "energy_above_hull_meV_per_atom": 13, "magnetic_order": "none"}, "notes_on_the_results": {"notes": ["Every transition is moved up by 1.21 eV, which makes the least direct gap 7.47 eV, as in HSE06. The band gap in HSE06 is 7.45 eV, and without phonons nothing is absorbed between the two.", "The transition across r²SCAN's least direct gap, at Γ, is weak: its Kane energy 2|p|²/m is 0.03 eV, as a mean over polarisations. The first transition at that point whose mean Kane energy is 1 eV or more lies 1.29 eV higher.", "Direct absorption that is under 1 per μm, but can still matter in a thick piece, begins at the least direct gap of 7.47 eV.", "The polarisations' onsets lie close together: their spread, from where one reaches 1 per μm to where all do, is 0.05 eV.", "Up to 14 eV, the mean ε₂, smoothed by 0.1 eV, has a peak of 3.0 at 11.6 eV.", "The remaining notes are on the crystal's structure and ground state.", "The crystal lies 13 meV per atom above another structure of this formula, one from the Materials Project in space group C2/c."]}, "run_times": {"this_property": ["HSE06 single point with band energies (40 atoms, 12 k-points, bands at 6 k-points): 40 s on 16 vCPUs (AMD EPYC).", "r²SCAN single point with independent-particle optics (40 atoms, 36 k-points, 250 bands, k·p interpolation between the k-points): 93 s on 16 vCPUs (Intel Xeon).", "r²SCAN single point with independent-particle optics (40 atoms, 36 k-points, 1 k-point for the optics, 89 empty bands): 48 s on 16 vCPUs (Intel Xeon).", "Together these used 48 vCPU-minutes."]}}